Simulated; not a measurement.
{"formula": "K2ThBr2Cl4", "space_group": "I4/mmm", "property": "orbital make-up of the electronic states", "method": {"name": "r²SCAN+rVV10, with Löwdin's projections of the states", "program": "our DFT code", "known_error": "In our tests on 61 crystals, our DFT code and VASP agreed within 0.05 eV on a centre and 1 point on a share nine times in ten, but another choice of orbitals often changes a share by 10 to 60% of itself, and typically moves a centre by 0.1 eV, or by 0.3 for an early metal's d and 0.7 for a metal's p."}, "notes": ["Our DFT code projects the states on free atoms' orbitals, made orthogonal by Löwdin's method, and our own script averages over energy, so counts and shares are approximate.", "A shell's centre is the mean energy of the middle 80% of its filled states, over all its element's atoms, and its marks are the means around their 10% and 90% points. Its count includes its share of the bonds, so a formally empty shell has one too.", "Energies are from the valence-band top, and states are counted down to −12 eV, or −17 for K 3p, Th 6d, Br 4p and Cl 3p. A shell may have gaps between its marks, so its centre is a mean and needn't be a level. Weight in a distant band can pull a mark far out, and the centre too.", "The shares of the highest filled and the lowest empty state are means over any states that are degenerate with them. Those within 0.3 eV can differ, since a flatter band nearby can outweigh that state.", "In reality the 5f states of Th are much changed by spin–orbit coupling and by correlation, which are left out, so their figures are only a rough guide.", "The rest of the states lies in shells that aren't named, such as most elements' outer s, or in no orbital, as between the atoms. Most metals' empty p shells aren't projected on, so their neighbours' counts and shares take in part of that weight.", "The d shell of Th is wide enough to take in part of the neighbours' states, so its weight in the filled states can be too high.", "The f shell of Th is empty in the free atom, so its count is mixed in from other states, and its weight in the filled states depends much on the projection.", "r²SCAN puts the empty f levels of Th too low, so their share of the lowest empty states can be too high.", "These states are calculated without spin–orbit coupling, which would split Br 4p, Th 5f and Th 6d.", "The remaining notes are on the crystal's structure and ground state.", "The gap of a halide in r²SCAN+rVV10 is typically 25 to 35% too narrow, by our tests.", "With spin–orbit coupling a gap in r²SCAN+rVV10 is usually too narrow, so it needn't be nearer the real one than the gap without."], "values": {"filled_shells": {"K 3p": {"electrons_per_atom": 6.0, "centre_eV": -12.17, "lower_mark_eV": -12.2, "upper_mark_eV": -12.1}, "Th 6d": {"electrons_per_atom": 2.2, "centre_eV": null, "lower_mark_eV": null, "upper_mark_eV": -1.2}, "Th 5f": {"electrons_per_atom": 0.7, "centre_eV": -0.79, "lower_mark_eV": -1.6, "upper_mark_eV": -0.3}, "Br 4p": {"electrons_per_atom": 5.5, "centre_eV": -0.88, "lower_mark_eV": -2.0, "upper_mark_eV": -0.2}, "Cl 3p": {"electrons_per_atom": 5.5, "centre_eV": -1.34, "lower_mark_eV": -2.4, "upper_mark_eV": -0.4}}, "shares_within_0.3_eV_of_the_valence_band_top_percent": {"Br 4p": 59, "Cl 3p": 37, "Th 5f": 3, "the rest": 2}, "shares_within_0.3_eV_of_the_conduction_band_bottom_percent": {"Th 5f": 95, "the rest": 4}, "shares_of_the_highest_filled_state_percent": {"Br 4p": 58, "Cl 3p": 41}, "shares_of_the_lowest_empty_state_percent": {"Th 5f": 89, "the rest": 11}}, "structure": {"cell": {"a": 7.312, "c": 10.942}, "sites": [["K", "4d", 0, 0.5, 0.25], ["Th", "2a", 0, 0, 0], ["Br", "4e", 0, 0, 0.26], ["Cl", "8h", 0.2568, 0.2568, 0]], "relaxed_in": "r²SCAN+rVV10", "starting_structure": "a calculated one from the Alexandria database"}, "ground_state": {"method": "r²SCAN+rVV10", "program": "our DFT code", "energy_above_hull_meV_per_atom": 82, "magnetic_order": "none"}, "notes_on_the_results": {"notes": ["Part of Th 6d lies far down, among the s bands, which pull its lower mark down to −13.5 eV, and can pull its centre too, which comes out at −3.58 eV, so neither is given as a value.", "The highest energy at which K 3p holds most of the states is −12.10 eV, and the next band begins 9.25 eV above that."]}, "run_times": {"this_property": ["Our DFT code, r²SCAN+rVV10 single point with density of states (9 atoms, 5×5×5 k-mesh, 10×10×10 k-mesh for the density of states): 16 s on 16 vCPUs (Intel Xeon)."]}}